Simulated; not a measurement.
{"formula": "MnRh2O4", "space_group": "Fd-3m", "property": "refractive index and optical absorption", "method": {"name": "r²SCAN+U by independent particles, moved to HSE06's gap, without excitons, local fields, phonons or spin–orbit coupling", "program": "dft", "known_error": "We have no test on magnets, and in our tests on 54 other crystals with direct gaps over 1.2 eV, it missed the refractive index measured below the gap by 3% on average."}, "notes": ["The onsets share the error of HSE06's gap. In our tests on 44 magnetic insulators of 3d metals, HSE06 missed the measured gap, mostly an edge of absorption, by 0.7 eV on average, and was usually too wide.", "The remaining notes are on the crystal's structure and ground state.", "In our tests on oxides, the gap in r²SCAN with a U missed measured ones by 0.5 eV on average, and was about as often too wide as too narrow.", "r²SCAN+U can choose the wrong magnetic order, or give one to a crystal that really has none."], "caution": "Some of these results are doubtful; see the notes after them.", "values": {"refractive_index_at_long_wavelengths": 2.47, "electronic_permittivity": 6.1, "refractive_index_at_589_nm": 2.63, "abbe_number": null, "onset_of_direct_absorption_at_1_per_μm_eV": 2.76, "onset_above_band_gap_eV": 0.02, "onset_of_direct_absorption_at_10_per_μm_eV": 3.04, "direct_absorption_at_589_nm_per_μm": 0, "efficiency_of_an_ideal_solar_cell_0.5_μm_thick_by_direct_absorption_percent": 7.7}, "structure": {"origin_choice": 2, "cell": {"a": 8.634}, "sites": [["Mn", "8a", 0.125, 0.125, 0.125], ["Rh", "16d", 0.5, 0.5, 0.5], ["O", "32e", 0.2627, 0.2627, 0.2627]], "relaxed_in": "r²SCAN+U (U = 1.7 eV on Mn)", "starting_structure": "a calculated one from the Materials Project"}, "ground_state": {"method": "r²SCAN+U", "program": "dft", "energy_above_hull_meV_per_atom": 0, "magnetic_order": "antiferromagnetic"}, "notes_on_the_results": {"notes": ["Every transition is moved up by 1.43 eV, which makes the least direct gap 2.74 eV, as in HSE06. That is also its band gap.", "The transition across r²SCAN+U's least direct gap, at X, is weak: its Kane energy 2|p|²/m is 0.11 eV, as a mean over polarisations. That is summed over the 2 transitions within about 0.03 eV of the lowest. No transition at that point up to 3.0 eV higher has a mean Kane energy of 1 eV.", "Up to 10 eV, the mean ε₂, smoothed, has peaks of 6.8 at 4.6 eV, 7.6 at 7.1 eV and 10 at 7.7 eV.", "The index rises by 0.1811 from 656 to 486 nm, for an Abbe number of 9.0, which doesn't count, since the crystal absorbs at or near those wavelengths.", "Sunlight (AM1.5G) offers 3.6 mA/cm² above the band gap of 2.74 eV, of which a film 500 nm thick on a mirror, with no reflection at its front, absorbs 3.5. With only the radiative loss of a perfect absorber with that gap, a film's efficiency would be 7.7%. That is as uncertain as the absorption near the edge.", "The shift exceeds the gap that it corrects, so the strength of the absorption near the edge is uncertain. Where that absorption is strong, the index is uncertain too, even at long wavelengths. In a magnet one shift for all transitions is crude, and those within an ion's own shell, which colour many such crystals, are missing."]}, "run_times": {"this_property": ["HSE06 single point (14 atoms, 4×4×4 k-mesh, spin-polarised): 39 s on 16 vCPUs (AMD EPYC).", "r²SCAN+U single point with independent-particle optics, 2 runs (14 atoms, 6×6×6 k-mesh, spin-polarised): 50 s (1 k-point for the optics, 48 empty bands) and 5.0 min (68 empty bands) on 4 vCPUs (AMD EPYC).", "Together these used 34 vCPU-minutes."]}}